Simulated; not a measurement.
{"formula": "CaC18", "space_group": "P-62m", "property": "band gap", "method": {"name": "HSE06, without phonons or spin–orbit coupling", "program": "dft", "known_error": "In our tests HSE06 closed several narrow gaps, of up to 0.3 eV, and an optical one of 0.75 eV. A zero can also be false where the real crystal has a lower symmetry."}, "structure": {"cell": {"a": 4.275, "c": 11.142}, "sites": [["Ca", "1a", 0, 0, 0], ["C", "1b", 0, 0, 0.5], ["C", "2d", "1/3", "2/3", 0.5], ["C", "3g", 0.3333, 0, 0.5], ["C", "6i", 0.3331, 0, 0.2032], ["C", "6i", 0.6669, 0, 0.2032]], "relaxed_in": "r²SCAN+rVV10", "starting_structure": "a guess, made by putting other elements into another crystal's structure, and relaxing or resizing it with learned potentials"}, "values": {"band_gap_eV": 0.0}, "ground_state": {"method": "r²SCAN+rVV10", "program": "dft", "energy_above_hull_meV_per_atom": 20, "band_gap_eV": 0.0, "magnetic_order": "none"}, "run_times": {"this_property": ["HSE06 single point with band energies (19 atoms, 147 k-points, bands at 5 k-points): 95 s on 16 vCPUs (Intel Xeon)."]}}